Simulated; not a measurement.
{"formula": "Ca2AgBiSe4", "space_group": "P2/m", "property": "relaxed structure and formation energy", "method": {"name": "r²SCAN+rVV10", "program": "dft"}, "notes": ["A learned potential took the relaxation's first steps, and DFT finished it. No distortion of lower symmetry was looked for, except any that an order of spins or orbitals brings, so the crystal may be unstable against one.", "The values with spin–orbit coupling rest on a further run, with no atom moved. All the others leave it out. In our tests on four compounds of Pb, formation energies lay 0.12 eV per atom below measured enthalpies on average without the coupling, and 0.03 below with it.", "The hull is built from a list of measured and predicted phases of these elements, in the same method. Most of those were relaxed by a learned potential and then loosely by DFT, which in a few left the potential's cell as it was.", "In our tests the cohesive energies of 22 transition metals missed by 0.4 eV per atom on average, and a compound carries its elements' errors in proportion.", "Without spin–orbit coupling, which lowers free atoms of Tl, Pb, Bi and Po, the cohesive energy is too high.", "A label such as Ca1 counts that element's sites, in the structure's order.", "The formation energy is relative to fcc Ag, fcc Ca, rhombohedral Bi and trigonal Se.", "Our list of phases has no other structure of this formula, so none was compared.", "Its two gaps alone don't show whether spin–orbit coupling has inverted the bands.", "r²SCAN+rVV10 puts Cu's and Ag's filled d levels too high, so such a compound's gap is typically 0.6 to 1.1 eV too narrow, and can close.", "With spin–orbit coupling a gap in r²SCAN+rVV10 is usually too narrow, unless the bands are inverted, so it needn't be nearer the real one than the gap without."], "values": {"formation_energy_eV_per_atom": -1.252, "energy_above_hull_meV_per_atom": 81, "cohesive_energy_eV_per_atom": 3.87, "band_gap_eV": 1.11, "gap_is_direct": false, "least_direct_gap_eV": 1.12, "density_g_per_cm3": 5.83, "volume_Å3_per_atom": 25.4, "magnetic_order": "none", "formation_energy_with_spin_orbit_eV_per_atom": -1.212, "band_gap_with_spin_orbit_eV": 0.59, "least_direct_gap_with_spin_orbit_eV": 0.59, "dimensions_of_bonding": 3, "is_polar": false, "nearest_neighbours_Å": {"Bi–Se": 2.92, "Ag–Se": 2.93, "Ca–Se": 2.93}, "neighbours": {"Ag": "6 Se at 2.93 Å [AgSe₆ octahedron]", "Ca1": "6 Se at 2.95 Å [CaSe₆ octahedron]", "Ca2": "6 Se (2 at 2.93 and 4 at 2.96 Å) [CaSe₆ octahedron]", "Bi": "6 Se (2 at 2.92 and 4 at 2.94 Å) [BiSe₆ octahedron]", "Se1": "1 Ag at 2.93 Å, 3 Ca (1 at 2.93 and 2 at 2.95 Å) and 2 Bi at 2.94 Å", "Se2": "1 Bi at 2.92 Å, 2 Ag at 2.93 Å and 3 Ca (1 at 2.95 and 2 at 2.96 Å)"}, "lowest_mixture_of_other_formulas": [{"formula": "CaSe", "space_group": "Fm-3m", "share_of_atoms": 0.5, "formation_energy_eV_per_atom": -2.337, "structure_is_from": "the Materials Project"}, {"formula": "AgBiSe2", "space_group": "R-3m", "share_of_atoms": 0.5, "formation_energy_eV_per_atom": -0.33, "structure_is_from": "the Materials Project"}], "energy_above_that_mixture_meV_per_atom": 81}, "structure": {"cell": {"a": 7.149, "b": 4.179, "c": 7.216, "beta": 109.54}, "sites": [["Ag", "1a", 0, 0, 0], ["Ca", "1e", 0.5, 0.5, 0], ["Ca", "1g", 0.5, 0, 0.5], ["Bi", "1f", 0, 0.5, 0.5], ["Se", "2m", 0.2492, 0, 0.7495], ["Se", "2n", 0.2464, 0.5, 0.2488]], "relaxed_in": "r²SCAN+rVV10", "before_relaxation": {"source": "a calculated one from the Alexandria database", "space_group": "P2/m", "cell": {"a": 7.212, "b": 4.222, "c": 7.316, "beta": 109.64}, "sites": [["Ag", "1a", 0, 0, 0], ["Ca", "1e", 0.5, 0.5, 0], ["Ca", "1g", 0.5, 0, 0.5], ["Bi", "1f", 0, 0.5, 0.5], ["Se", "2m", 0.2497, 0, 0.7482], ["Se", "2n", 0.2454, 0.5, 0.2488]]}}, "notes_on_the_results": {"notes": ["Through its 6 Se, Ag shares edges with 2 Ag, 6 Ca and 4 Bi, and corners with 6 Ca. Through its 6 Se, Ca1 shares edges with 4 Ag, 6 Ca and 2 Bi, and corners with 6 Bi. Through its 6 Se, Ca2 shares edges with 2 Ag, 6 Ca and 4 Bi, and corners with 6 Ag. Through its 6 Se, Bi shares edges with 4 Ag, 6 Ca and 2 Bi, and corners with 6 Ca.", "No moments survive from a start with parallel spins.", "The band gap is indirect, from the zone-boundary point k = (0.5, 0, 0) to the zone-boundary point k = (0, 0, 0.5). The least direct gap lies at the zone-boundary point k = (0.5, 0, 0). Here k is in the reciprocal axes of the conventional cell."], "on_the_method": {"known_error": "On compounds with a large volume per atom in our tests, it missed measured formation enthalpies by 0.06 eV per atom and volumes by 1.7% on average. Its competing phases and elements may have used any of our builds. Put on one zero, their energies agreed within 0.13 meV per atom in nine of ten, but about one magnetic run in fifty ended in another state."}}, "run_times": {"relaxation_and_ground_state": ["The learned potential PET-MAD, first guess at the structure, which DFT may not use (8 atoms): 13 s on 4 vCPUs (AMD EPYC).", "r²SCAN+rVV10 single point, 3 runs (8 atoms): from 6 s (32 k-points) to 11 s (48 k-points, spin-polarised) on 4 vCPUs, summing to 27 s.", "r²SCAN+rVV10 relaxation (8 atoms, 48 k-points, 5 steps): 9 s on 4 vCPUs (AMD EPYC).", "r²SCAN+rVV10 single point with band energies (8 atoms, 48 k-points, bands at 114 k-points): 9 s on 16 vCPUs (AMD EPYC).", "r²SCAN+rVV10 single point with band energies, 2 runs (8 atoms, 48 k-points): 8 s (bands at 11 k-points) and 9 s (bands at 35 k-points) on 4 vCPUs (AMD EPYC).", "r²SCAN+rVV10+SOC single point with band energies, 2 runs (8 atoms, 32 k-points): 8 s (bands at 13 k-points) and 12 s (with a search for the band edges over many further k-points) on 16 vCPUs (AMD EPYC).", "Together these used 12 vCPU-minutes."]}}